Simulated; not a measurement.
{"formula": "KNaAuP", "space_group": "P2_1/m", "property": "electric field gradients and quadrupole couplings", "method": {"name": "r²SCAN+rVV10", "program": "dft", "known_error": "These runs use's own PAW data, which differ from the ground state's."}, "notes": ["The gradients are for atoms at rest. Vzz is the tensor's principal value of largest size. A coupling is the size of eQVzz/h, for the isotope's tabulated quadrupole moment Q (Stone, IAEA, INDC(NDS)-0833, 2021).", "Spin–orbit coupling is left out, which can move the gradients at and beside Au. In our tests it moved some heavy elements' by next to nothing, and Bi's in Bi₂Se₃ by over half.", "The remaining notes are on the crystal's structure and ground state.", "With spin–orbit coupling a gap in r²SCAN+rVV10 is usually too narrow, so it needn't be nearer the real one than the gap without."], "caution": "The crystal's structure or ground state is in some doubt; see the notes after the results.", "values": {"sites": {"K": {"Vzz_1e21_V_per_m2": 1.53, "asymmetry": 0.61, "isotope": "39K", "quadrupole_coupling_size_MHz": 2.23, "highest_NQR_line_MHz": 1.18}, "Na": {"Vzz_1e21_V_per_m2": -0.65, "asymmetry": 0.22, "isotope": "23Na", "quadrupole_coupling_size_MHz": 1.64, "highest_NQR_line_MHz": 0.828}, "Au": {"Vzz_1e21_V_per_m2": -54.8, "asymmetry": 0.39, "Vzz_axis": "towards a neighbouring P", "isotope": "197Au", "quadrupole_coupling_size_MHz": 724, "highest_NQR_line_MHz": 371}, "P": {"Vzz_1e21_V_per_m2": -3.48, "asymmetry": 0.09}}}, "structure": {"cell": {"a": 5.662, "b": 5.804, "c": 6.088, "beta": 104.52}, "sites": [["K", "2e", 0.4559, 0.25, 0.8224], ["Na", "2e", 0.8218, 0.25, 0.4924], ["Au", "2a", 0, 0, 0], ["P", "2e", 0.2414, 0.25, 0.2854]], "relaxed_in": "r²SCAN+rVV10", "starting_structure": "a calculated one from the Open Quantum Materials Database"}, "ground_state": {"method": "r²SCAN+rVV10", "program": "dft", "energy_above_hull_meV_per_atom": 23, "magnetic_order": "none"}, "notes_on_the_results": {"notes": ["By Löwdin's projections in the DFT code, Au's d orbitals hold 9.71 electrons, and dxy + dx²−y² − (dxz + dyz)/2 − dz² is +0.19, with z along the axis of Vzz. These counts move charge from anions to cations, so they compare only between sites with like neighbours, and to about 0.03 electron. A positive imbalance makes Vzz more positive, but uneven p orbitals, which aren't counted, often outweigh it.", "The gradient at Au is less sure than the known error says. Those of linear gold(I) were 11 to 38% too small, and those of square-planar gold(III) up to 1.9 mm/s off, most of all where the measured one is near zero.", "The remaining notes are on the crystal's structure and ground state.", "At its size, the gap in r²SCAN+rVV10 is typically 20 to 40% too narrow, by our tests, and can be under half the real one."]}, "run_times": {"this_property": ["r²SCAN+rVV10 single point with electric field gradients (8 atoms, 200 k-points): 13 s on 4 vCPUs (Intel Xeon).", "r²SCAN+rVV10 single point (8 atoms, 200 k-points): 27 s on 4 vCPUs (Intel Xeon).", "Together these used 2.7 vCPU-minutes."]}}